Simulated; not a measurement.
{"material": "amorphous B₀.₆La₀.₄O₀.₉₁N₀.₃₉ on monolayer WSe₂", "family": "amorphous insulators on monolayer channels", "design": {"channel": "WSe2", "host": "B", "guest": "La", "share": 0.4, "nitrogen": 0.3}, "what": "one periodic stack of amorphous B₀.₆La₀.₄O₀.₉₁N₀.₃₉ and monolayer WSe₂, with two interfaces", "formula": "La24W12B36H8N24O58Se24", "method": "A stack is periodic, with one perfect trigonal prismatic sheet of 12 formula units between the two faces of a film of the insulator. The film was melted and quenched alone by the learned potential PET-MAD, with every mass set to 25 u, and four hydrogens on each face, which extra anions balance (two H₂O in an oxide). Restraints kept it within 21 Å, the anions apart, and each hydrogen on an anion near its face. That potential, with D3's dispersion, laid the sheet on the film and set the stack's height. Then r²SCAN+rVV10 relaxed its atoms for up to about eight steps at Γ, and r²SCAN at one other k-point lined up the sheet and the film's middle by the potentials at their atoms. The insulator's edges are medians over 6 cells of the glass alone, which PET-MAD quenched and r²SCAN relaxed. They are from PBE0 with 1/ε∞ of exact exchange, in one snapshot of PET-MAD's zero-point and 300 K vibrations. The sheet is cut from the 2H crystal, as r²SCAN+rVV10 relaxes that. Its edges are the free sheet's in HSE06, each moved as spin–orbit coupling moves r²SCAN's. The code is our DFT code, but for the crystal, the spin–orbit shifts and the glass's ε∞, which are VASP's.", "check_against_measurements": {"summary": "This method failed its check, against 20 barriers for holes by photoemission on MoS₂ and WS₂ of one or more layers. A change of insulator was 1.31 eV off (root mean square), where 0.5 was allowed and predicting no change gives 1.28. The values were 1.0 eV off, and the worst, one each of TiO₂ and ZnO, 2.5 eV. Three changes of channel on silica were 0.95 eV off, against 0.57. Six conduction edges by internal photoemission were from 0.4 eV too low to 1.4 eV too high. These figures are from before hydrogen was tethered to the anions in the melt. The channel's gap, which the barrier for electrons subtracts, is unchecked, as are the density, the permittivity and the bonds.", "properties": {}}, "caveats": ["The barriers rest on the dipoles of the film's faces, which the potential and the assumed amount of hydrogen set, and the standard errors leave that out. The potential feels no long-range field, and nothing keeps a film unpolarised. So a stack's barriers are for the film's middle, between faces whose own can differ by 2 eV. An insulator that is grown on a sheet may meet it quite differently, and its screening of the sheet's gap isn't included.", "A stack has a gap if r²SCAN gives it over 0.3 eV at its one k-point. The others are averaged in, and the mean is unsound if they are the majority.", "By our own rule, a cell is partly crystallised if its cations' strongest Bragg peak is over half a perfect crystal's. Glassy ones have 0.15 to 0.4 of it, and some lie between.", "The hybrid's gaps of these glasses can miss those of real films by about 2 eV either way. Silica's is 9.9 eV against a measured 8.9 (Afanas'ev and Stesmans, 2000).", "The quick quench leaves defects in some films, such as molecules of water, or silicon with under four anions."], "this_stack": {"electron_barrier_ev": 2.328, "hole_barrier_ev": 0.944, "r2scan_gap_at_one_k_point_ev": 1.375}, "mean_of_all_stacks": {"electron_barrier_ev": 2.305, "hole_barrier_ev": 0.961, "percent_with_a_gap": 100.0}, "partly_crystallised": false, "strongest_bragg_peak_of_the_cations": 0.118, "closest_pair_across_without_hydrogen": {"atoms": "Se–O", "angstrom": 3.09}, "hydrogens_on_no_anion": 0, "oxygens_with_two_or_more_hydrogens": 0, "quench_ps": 15.6, "structure_from_learned_potential": {"lattice_angstrom": [[11.424, 0.0, 0.0], [-5.712, 9.894, 0.0], [0.0, 0.0, 27.891]], "sites_fractional": [["W", 0.1657, 0.6582, 0.0498], ["Se", 0.8321, 0.3247, 0.9901], ["Se", 0.8342, 0.3263, 0.109], ["W", 0.3305, 0.9897, 0.051], ["Se", 0.9992, 0.6582, 0.9899], ["Se", 0.9997, 0.6588, 0.1097], ["W", 0.1663, 0.1588, 0.0498], ["Se", 0.8331, 0.8246, 0.9901], ["Se", 0.8326, 0.8257, 0.1094], ["W", 0.3336, 0.4929, 0.0499], ["Se", 0.0004, 0.1587, 0.9898], ["Se", 0.9994, 0.1589, 0.1091], ["W", 0.4996, 0.8246, 0.0495], ["Se", 0.167, 0.4922, 0.9899], ["Se", 0.1661, 0.4917, 0.1094], ["W", 0.4995, 0.3259, 0.0509], ["Se", 0.1663, 0.9912, 0.9905], ["Se", 0.1647, 0.9919, 0.11], ["W", 0.6662, 0.6583, 0.0498], ["Se", 0.3347, 0.3268, 0.9905], ["Se", 0.3321, 0.3256, 0.1098], ["W", 0.8333, 0.9919, 0.0494], ["Se", 0.5002, 0.6583, 0.9899], ["Se", 0.5, 0.659, 0.1095], ["W", 0.6674, 0.1578, 0.0503], ["Se", 0.332, 0.8252, 0.9905], ["Se", 0.3329, 0.8236, 0.1098], ["W", 0.8333, 0.4924, 0.0499], ["Se", 0.4978, 0.1561, 0.9928], ["Se", 0.5, 0.1578, 0.1101], ["W", 0.9994, 0.8247, 0.0499], ["Se", 0.6657, 0.4904, 0.9909], ["Se", 0.6671, 0.4929, 0.11], ["W", 0.0002, 0.3255, 0.0494], ["Se", 0.6667, 0.9921, 0.99], ["Se", 0.6663, 0.9902, 0.109], ["B", 0.6794, 0.3095, 0.5199], ["La", 0.5361, 0.8323, 0.8004], ["B", 0.2357, 0.2864, 0.4858], ["La", 0.4704, 0.799, 0.6109], ["B", 0.8238, 0.4441, 0.3914], ["La", 0.2429, 0.0993, 0.4091], ["O", 0.3265, 0.0694, 0.6367], ["La", 0.5413, 0.0468, 0.4756], ["La", 0.1231, 0.0905, 0.6525], ["N", 0.0536, 0.5392, 0.6411], ["La", 0.4363, 0.3942, 0.8528], ["B", 0.938, 0.1097, 0.272], ["N", 0.7273, 0.2174, 0.5176], ["B", 0.0482, 0.6342, 0.7702], ["N", 0.5816, 0.2104, 0.7419], ["O", 0.9412, 0.4362, 0.3819], ["La", 0.3529, 0.0167, 0.8651], ["O", 0.9014, 0.0636, 0.6831], ["N", 0.9075, 0.2195, 0.2771], ["O", 0.181, 0.3565, 0.6417], ["O", 0.9813, 0.4981, 0.7635], ["B", 0.5615, 0.859, 0.2862], ["O", 0.1519, 0.8952, 0.8226], ["O", 0.4766, 0.0976, 0.3915], ["La", 0.7593, 0.8138, 0.6911], ["N", 0.1483, 0.1419, 0.4852], ["La", 0.3722, 0.1818, 0.5571], ["O", 0.9319, 0.2784, 0.7072], ["O", 0.1512, 0.9946, 0.7195], ["O", 0.094, 0.2195, 0.7292], ["O", 0.1699, 0.7103, 0.7515], ["O", 0.7468, 0.1579, 0.2046], ["B", 0.3325, 0.6657, 0.4483], ["B", 0.7739, 0.6488, 0.3976], ["N", 0.6972, 0.3147, 0.3889], ["N", 0.105, 0.7765, 0.6188], ["B", 0.9512, 0.8641, 0.3749], ["La", 0.1659, 0.7888, 0.5186], ["La", 0.1454, 0.1029, 0.7867], ["O", 0.2011, 0.6302, 0.4517], ["N", 0.9727, 0.1743, 0.3839], ["B", 0.6327, 0.6658, 0.8641], ["O", 0.4228, 0.7696, 0.4808], ["O", 0.0209, 0.135, 0.861], ["O", 0.4461, 0.874, 0.8728], ["O", 0.1866, 0.2139, 0.3536], ["B", 0.9699, 0.1838, 0.7083], ["B", 0.3864, 0.5975, 0.3026], ["O", 0.3759, 0.3329, 0.6316], ["O", 0.5129, 0.0799, 0.311], ["N", 0.8636, 0.6407, 0.5862], ["O", 0.5477, 0.7966, 0.7008], ["La", 0.1503, 0.4793, 0.7183], ["B", 0.8712, 0.5413, 0.5559], ["B", 0.6753, 0.3144, 0.8633], ["N", 0.6333, 0.5496, 0.7093], ["O", 0.0445, 0.9025, 0.2604], ["O", 0.6645, 0.9327, 0.3156], ["O", 0.3379, 0.4746, 0.3077], ["O", 0.6726, 0.0467, 0.7482], ["La", 0.725, 0.175, 0.6644], ["B", 0.1309, 0.1564, 0.8799], ["N", 0.3609, 0.8695, 0.3578], ["O", 0.6492, 0.7556, 0.6174], ["O", 0.1365, 0.0672, 0.5687], ["B", 0.334, 0.7493, 0.335], ["N", 0.49, 0.9918, 0.6492], ["O", 0.365, 0.9891, 0.5289], ["La", 0.0936, 0.7043, 0.3887], ["O", 0.6117, 0.8909, 0.5301], ["O", 0.5062, 0.6365, 0.8496], ["O", 0.7397, 0.4319, 0.5459], ["O", 0.4682, 0.2933, 0.4028], ["La", 0.7592, 0.7667, 0.5519], ["N", 0.8003, 0.4283, 0.6715], ["O", 0.9339, 0.8461, 0.6318], ["N", 0.846, 0.5795, 0.4017], ["O", 0.945, 0.8765, 0.8079], ["B", 0.4625, 0.1409, 0.7728], ["B", 0.5249, 0.4922, 0.7371], ["O", 0.8831, 0.057, 0.2257], ["La", 0.1705, 0.4143, 0.3791], ["N", 0.4404, 0.734, 0.3064], ["O", 0.3205, 0.6786, 0.6761], ["B", 0.4575, 0.0913, 0.6346], ["N", 0.653, 0.5558, 0.8757], ["O", 0.733, 0.8197, 0.775], ["La", 0.7551, 0.4405, 0.757], ["B", 0.9249, 0.4875, 0.6553], ["B", 0.0781, 0.0523, 0.525], ["O", 0.3767, 0.6422, 0.7541], ["N", 0.7476, 0.8087, 0.8607], ["B", 0.4047, 0.4708, 0.5539], ["O", 0.5554, 0.2191, 0.6166], ["N", 0.2962, 0.3695, 0.5272], ["B", 0.4467, 0.0076, 0.3524], ["N", 0.9938, 0.059, 0.3057], ["B", 0.0347, 0.9592, 0.302], ["O", 0.3862, 0.6135, 0.4172], ["O", 0.9827, 0.548, 0.5367], ["B", 0.9705, 0.7546, 0.614], ["O", 0.4285, 0.4267, 0.7664], ["O", 0.6814, 0.9985, 0.4228], ["B", 0.5588, 0.2535, 0.3925], ["La", 0.1042, 0.4283, 0.5694], ["N", 0.8401, 0.8032, 0.4008], ["O", 0.2309, 0.6771, 0.5829], ["O", 0.1656, 0.8781, 0.445], ["La", 0.2761, 0.8917, 0.6989], ["La", 0.6113, 0.7909, 0.3863], ["B", 0.8451, 0.2366, 0.5429], ["La", 0.5143, 0.4696, 0.4561], ["B", 0.3083, 0.4004, 0.626], ["La", 0.8935, 0.0747, 0.4593], ["O", 0.5427, 0.8875, 0.2403], ["La", 0.7816, 0.1793, 0.3494], ["O", 0.3868, 0.1822, 0.7981], ["B", 0.1303, 0.6677, 0.6148], ["O", 0.6356, 0.5931, 0.3915], ["O", 0.5389, 0.5148, 0.5472], ["B", 0.4176, 0.7039, 0.7107], ["La", 0.6326, 0.4583, 0.6279], ["B", 0.552, 0.7942, 0.4961], ["O", 0.5566, 0.2776, 0.4981], ["O", 0.969, 0.6851, 0.7916], ["O", 0.7781, 0.3677, 0.8376], ["O", 0.2752, 0.3438, 0.4407], ["N", 0.0623, 0.9106, 0.3477], ["O", 0.6112, 0.7272, 0.4772], ["O", 0.2169, 0.6292, 0.3401], ["B", 0.5809, 0.0833, 0.7559], ["B", 0.8072, 0.8343, 0.8139], ["B", 0.0245, 0.8153, 0.8089], ["O", 0.9537, 0.2448, 0.5166], ["O", 0.3665, 0.5186, 0.5956], ["N", 0.4473, 0.0052, 0.7811], ["N", 0.5532, 0.2538, 0.884], ["B", 0.8444, 0.1558, 0.2329], ["O", 0.9488, 0.949, 0.5168], ["N", 0.255, 0.1755, 0.8828], ["O", 0.8682, 0.2581, 0.5912], ["B", 0.0481, 0.1465, 0.3495], ["H", 0.4889, 0.0227, 0.283], ["H", 0.7312, 0.2306, 0.2129], ["H", 0.0196, 0.9362, 0.2328], ["H", 0.6193, 0.9659, 0.2262], ["H", 0.8156, 0.8363, 0.8876], ["H", 0.744, 0.5763, 0.8886], ["H", 0.4481, 0.8234, 0.9001], ["H", 0.554, 0.2648, 0.9204]]}, "structure_after_r2scan": {"lattice_angstrom": [[11.424, 0.0, 0.0], [-5.712, 9.894, 0.0], [0.0, 0.0, 27.891]], "sites_fractional": [["W", 0.1967, 0.623, 0.0521], ["Se", 0.863, 0.2898, 0.9918], ["Se", 0.8658, 0.2916, 0.1112], ["W", 0.3617, 0.955, 0.053], ["Se", 0.0308, 0.6239, 0.9919], ["Se", 0.0302, 0.6238, 0.1119], ["W", 0.1977, 0.1243, 0.0513], ["Se", 0.8638, 0.7901, 0.992], ["Se", 0.8639, 0.791, 0.1118], ["W", 0.3642, 0.4578, 0.0521], ["Se", 0.0308, 0.1236, 0.9913], ["Se", 0.0311, 0.1242, 0.1114], ["W", 0.531, 0.7909, 0.0521], ["Se", 0.1979, 0.4576, 0.9917], ["Se", 0.1966, 0.4562, 0.1118], ["W", 0.5307, 0.2906, 0.0523], ["Se", 0.1976, 0.9567, 0.9919], ["Se", 0.1956, 0.9576, 0.112], ["W", 0.6972, 0.6239, 0.052], ["Se", 0.3659, 0.2925, 0.9921], ["Se", 0.3635, 0.2904, 0.1118], ["W", 0.8641, 0.9573, 0.0516], ["Se", 0.5308, 0.6242, 0.992], ["Se", 0.5309, 0.6243, 0.112], ["W", 0.6982, 0.1229, 0.0525], ["Se", 0.363, 0.7897, 0.9928], ["Se", 0.3635, 0.789, 0.1125], ["W", 0.8641, 0.4573, 0.0517], ["Se", 0.5288, 0.1196, 0.9941], ["Se", 0.5304, 0.1231, 0.1122], ["W", 0.0304, 0.7904, 0.0519], ["Se", 0.6974, 0.4576, 0.9922], ["Se", 0.6977, 0.4574, 0.1119], ["W", 0.0311, 0.2905, 0.0513], ["Se", 0.6972, 0.9572, 0.9918], ["Se", 0.6982, 0.9565, 0.1121], ["B", 0.6716, 0.3293, 0.5165], ["La", 0.5384, 0.8209, 0.8011], ["B", 0.2208, 0.2946, 0.4847], ["La", 0.454, 0.8027, 0.6145], ["B", 0.8084, 0.4493, 0.392], ["La", 0.2268, 0.1107, 0.4084], ["O", 0.3184, 0.08, 0.6351], ["La", 0.5258, 0.0548, 0.4749], ["La", 0.1106, 0.097, 0.6464], ["N", 0.0409, 0.5548, 0.6439], ["La", 0.4547, 0.3879, 0.8555], ["B", 0.9205, 0.114, 0.2697], ["N", 0.7193, 0.2363, 0.5134], ["B", 0.0455, 0.6577, 0.764], ["N", 0.6188, 0.2067, 0.7396], ["O", 0.9253, 0.4392, 0.3837], ["La", 0.3653, 0.0181, 0.8589], ["O", 0.8872, 0.0853, 0.673], ["N", 0.8762, 0.2135, 0.2733], ["O", 0.1532, 0.3557, 0.6349], ["O", 0.9733, 0.5211, 0.7665], ["B", 0.537, 0.8637, 0.2866], ["O", 0.1863, 0.9348, 0.8034], ["O", 0.4616, 0.108, 0.3933], ["La", 0.7495, 0.8535, 0.6941], ["N", 0.1309, 0.1505, 0.4847], ["La", 0.3744, 0.2087, 0.5566], ["O", 0.912, 0.2879, 0.7082], ["O", 0.16, 0.0316, 0.7155], ["O", 0.0727, 0.223, 0.7251], ["O", 0.1638, 0.7179, 0.7407], ["O", 0.7122, 0.1348, 0.2021], ["B", 0.3242, 0.6652, 0.4464], ["B", 0.762, 0.6563, 0.3975], ["N", 0.6813, 0.3209, 0.3884], ["N", 0.082, 0.792, 0.627], ["B", 0.9401, 0.8719, 0.3745], ["La", 0.1506, 0.8359, 0.5319], ["La", 0.1762, 0.1543, 0.7803], ["O", 0.1897, 0.6125, 0.4495], ["N", 0.9574, 0.1837, 0.3824], ["B", 0.6677, 0.6551, 0.8552], ["O", 0.4099, 0.7744, 0.4782], ["O", 0.0779, 0.2025, 0.8565], ["O", 0.4461, 0.866, 0.8735], ["O", 0.1716, 0.2233, 0.3524], ["B", 0.9519, 0.195, 0.7037], ["B", 0.3565, 0.6041, 0.3002], ["O", 0.3563, 0.3449, 0.6298], ["O", 0.4914, 0.0831, 0.3128], ["N", 0.8478, 0.6588, 0.587], ["O", 0.5283, 0.8015, 0.7089], ["La", 0.1312, 0.4817, 0.7191], ["B", 0.8593, 0.5632, 0.5552], ["B", 0.6815, 0.2903, 0.8642], ["N", 0.5855, 0.5202, 0.7191], ["O", 0.0153, 0.9026, 0.2597], ["O", 0.6438, 0.938, 0.3146], ["O", 0.2975, 0.4796, 0.3018], ["O", 0.6917, 0.0277, 0.7532], ["La", 0.7221, 0.2032, 0.657], ["B", 0.1628, 0.1788, 0.8775], ["N", 0.351, 0.877, 0.3639], ["O", 0.6284, 0.7458, 0.6243], ["O", 0.1336, 0.0438, 0.5613], ["B", 0.3172, 0.7577, 0.3387], ["N", 0.4867, 0.0086, 0.648], ["O", 0.3666, 0.0123, 0.5318], ["La", 0.0793, 0.71, 0.3989], ["O", 0.5844, 0.8838, 0.5348], ["O", 0.5393, 0.6314, 0.8475], ["O", 0.7318, 0.4522, 0.5427], ["O", 0.4531, 0.3044, 0.4011], ["La", 0.7387, 0.7775, 0.5545], ["N", 0.7872, 0.4543, 0.6738], ["O", 0.9119, 0.8624, 0.6342], ["N", 0.8324, 0.5851, 0.4022], ["O", 0.9767, 0.9228, 0.8078], ["B", 0.5048, 0.154, 0.7722], ["B", 0.4723, 0.4614, 0.7438], ["O", 0.8711, 0.058, 0.2225], ["La", 0.15, 0.4264, 0.3801], ["N", 0.4197, 0.7403, 0.3082], ["O", 0.3203, 0.6426, 0.675], ["B", 0.4502, 0.1056, 0.6332], ["N", 0.688, 0.5402, 0.8545], ["O", 0.7507, 0.8238, 0.7779], ["La", 0.7424, 0.4419, 0.7618], ["B", 0.9123, 0.5109, 0.6581], ["B", 0.0642, 0.0564, 0.523], ["O", 0.3583, 0.6361, 0.7587], ["N", 0.7825, 0.7951, 0.8611], ["B", 0.3924, 0.4812, 0.5524], ["O", 0.5455, 0.2392, 0.6173], ["N", 0.29, 0.3775, 0.5251], ["B", 0.4313, 0.0143, 0.3556], ["N", 0.9801, 0.0698, 0.3042], ["B", 0.0175, 0.9669, 0.3013], ["O", 0.3847, 0.6204, 0.4149], ["O", 0.977, 0.5814, 0.5365], ["B", 0.9497, 0.7692, 0.6182], ["O", 0.3665, 0.3943, 0.7708], ["O", 0.6706, 0.0101, 0.4237], ["B", 0.543, 0.2629, 0.3924], ["La", 0.0954, 0.4615, 0.5669], ["N", 0.8311, 0.8104, 0.4016], ["O", 0.2207, 0.7094, 0.59], ["O", 0.1543, 0.8921, 0.4515], ["La", 0.2871, 0.9291, 0.7062], ["La", 0.6025, 0.8019, 0.3861], ["B", 0.8402, 0.2666, 0.5384], ["La", 0.4974, 0.4809, 0.4542], ["B", 0.284, 0.408, 0.6224], ["La", 0.8844, 0.0994, 0.4597], ["O", 0.5129, 0.8922, 0.2412], ["La", 0.7626, 0.1852, 0.3492], ["O", 0.4483, 0.2176, 0.7969], ["B", 0.1154, 0.689, 0.6217], ["O", 0.6247, 0.6033, 0.3899], ["O", 0.527, 0.5253, 0.5486], ["B", 0.4031, 0.6901, 0.7143], ["La", 0.615, 0.4851, 0.6336], ["B", 0.5343, 0.7966, 0.497], ["O", 0.5467, 0.2948, 0.4956], ["O", 0.9826, 0.7268, 0.7837], ["O", 0.7742, 0.3276, 0.8345], ["O", 0.2568, 0.3525, 0.4396], ["N", 0.0513, 0.9248, 0.3472], ["O", 0.6007, 0.7362, 0.4783], ["O", 0.1961, 0.6421, 0.3432], ["B", 0.6087, 0.0769, 0.7559], ["B", 0.8348, 0.8482, 0.8147], ["B", 0.0514, 0.8597, 0.7983], ["O", 0.9523, 0.2787, 0.5136], ["O", 0.3448, 0.5275, 0.592], ["N", 0.4712, 0.0122, 0.7811], ["N", 0.5656, 0.2451, 0.889], ["B", 0.8173, 0.1448, 0.2299], ["O", 0.9267, 0.9702, 0.5205], ["N", 0.27, 0.1643, 0.8829], ["O", 0.8621, 0.294, 0.5866], ["B", 0.0341, 0.1576, 0.3478], ["H", 0.4643, 0.0225, 0.2856], ["H", 0.6891, 0.2017, 0.2115], ["H", 0.985, 0.9364, 0.2335], ["H", 0.5871, 0.9721, 0.2265], ["H", 0.8529, 0.808, 0.8858], ["H", 0.7793, 0.5598, 0.8672], ["H", 0.4468, 0.8178, 0.9018], ["H", 0.5738, 0.2563, 0.9251]]}, "definitions": "The barrier for holes is the channel's valence edge less the insulator's, and that for electrons is the insulator's conduction edge less the channel's. By our own rule, the glass's valence edge passes over one filled level for every 20 anions, which in oxides usually puts it 0.2 to 0.7 eV under the highest, and with nitrogen can put it further. Its conduction edge passes over up to as many empty levels that are spread over fewer than ten atoms.", "run_times": ["r²SCAN and HSE06 on the channel in our DFT code, 2 runs (3 to 12 atoms): 24 to 45 s each on 16 vCPUs (AMD EPYC, Intel Xeon).", "melt, quench and vibrations of the glass with PET-MAD, 6 runs (115 atoms): 1,435 to 3,580 s each on 4 vCPUs (AMD EPYC, Intel Xeon).", "r²SCAN relaxation of the glass in our DFT code, 6 runs (115 atoms): 233 to 1,239 s each on 16 vCPUs (AMD EPYC, Intel Xeon).", "levels of the glass in our DFT code, once with HSE06 and twice with dielectric-dependent PBE0, 6 runs (115 atoms): 185 to 329 s each on 16 vCPUs (AMD EPYC).", "melt and quench of the film with PET-MAD, 16 runs (150 atoms): 1,401 to 4,315 s each on 4 vCPUs (AMD EPYC, Intel Xeon).", "relaxation of the sheet on the film with PET-MAD and D3, 16 runs (186 atoms): 376 to 852 s each on 4 vCPUs (AMD EPYC, Intel Xeon).", "r²SCAN+rVV10 relaxation of the stack in our DFT code, 16 runs (186 atoms): 89 to 483 s each on 16 vCPUs (AMD EPYC, Intel Xeon)."]}